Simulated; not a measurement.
{"formula": "Y3Mg3IrCuAl", "space_group": "P-6", "property": "electron–phonon coupling and superconductivity", "method": {"name": "An attempt at harmonic phonons and their coupling to the electrons by linear response in r²SCAN, without spin–orbit coupling, and then at the isotropic Eliashberg equations, with an assumed μ* of 0.13, the conventional value (arXiv:cond-mat/9604124), which we take at the phonons' root mean square energy", "program": "dft"}, "notes": ["The DFT code relaxed the crystal again in r²SCAN, where its volume is the same. Linear response gave its harmonic phonons and their coupling to the electrons, on a mesh that stands for a supercell 11 Å wide. The electrons' smearing of 0.4 eV, with which the phonons were calculated, can hide a weak charge-density wave. For the sums over the Fermi surface, the phonons and their coupling were interpolated onto a much denser mesh."], "caution": "Some of these results are doubtful; see the notes after them.", "values": {"electron_phonon_coupling_lambda": null, "superconducting_temperature_K": null}, "structure": {"cell": {"a": 7.741, "c": 3.821}, "sites": [["Y", "3j", 0.3035, 0.064, 0], ["Mg", "3k", 0.0862, 0.6604, 0.5], ["Ir", "1b", 0, 0, 0.5], ["Cu", "1c", "1/3", "2/3", 0], ["Al", "1f", "2/3", "1/3", 0.5]], "relaxed_in": "r²SCAN", "starting_structure": "a calculated one from the Open Quantum Materials Database"}, "ground_state": {"method": "r²SCAN", "program": "dft", "energy_above_hull_meV_per_atom": 15, "magnetic_order": "none"}, "notes_on_the_results": {"notes": ["No value is given. Its Fermi surface has features that are too fine for the mesh. There were 2 runs, in which the phonons' mesh, the k-points and the Fermi surface's mesh stood for supercells of the following widths. At 11, 34 and 92 Å, the Fermi surface wasn't well resolved, and λ was 0.65. At 11, 34 and 138 Å, the same happened. No larger mesh was tried, by our limits on a calculation's memory and time.", "The run's numbers follow all the same. They may be far off.", "Coupling: λ = 0.65, with 0.94 states per eV per atom at r²SCAN's Fermi level. The density of states is averaged over much less than 0.1 eV, and a mean over that range differs from it. The phonons that couple have a logarithmic mean of 12.1 meV and a root mean square of 16.3 meV, so λ⟨ω²⟩ = 174 meV². That product goes inversely as the mass of the atoms that move, so it weighs light atoms most, and compares the strength of scattering only between crystals of like masses. The highest phonon is 34.3 meV.", "Phonons under 13.1 meV give half of λ. By wavevector, the 42% of the zone that couples most strongly gives half. The three lowest of the 27 branches give 31%. By the atoms that move, Y gives 0.26, Mg gives 0.12, Ir gives 0.12, Cu gives 0.09 and Al gives 0.06.", "Transition: the isotropic Eliashberg equations give 2.6 K with an assumed repulsion of μ* = 0.13 at the phonons' root mean square energy, 3.7 K with 0.10 and 1.8 K with 0.16. McMillan's formula gives 3.0 K, and Allen and Dynes's 3.1 K.", "The anisotropic equations, which let the gap vary over the Fermi surface as it can in a clean crystal, and follow the density of states away from the Fermi level, give 3.1 K. At a quarter of that temperature, the middle 90% of the states at the Fermi level have gaps of 0.40 to 0.56 meV, a spread of 34% of their mean.", "The coupling makes the electrons 1 + λ = 1.65 times as heavy, and with that their heat capacity over the temperature is γ = 32.97 mJ/(mol K²) per formula unit. The bands alone give a plasma energy of E = 3.2 eV and a Fermi speed of v = 0.30 × 10⁶ m/s, in the mean over directions. Without defects, the London penetration depth is then ħc√(1 + λ)/E = 79 nm. Mitrović's fit gives a superconducting gap of Δ = 0.405 meV for the isotropic transition, and so a coherence length of ħv/(πΔ(1 + λ)) = 95.2 nm.", "With an eighth of the points on the mesh for the Fermi surface, λ comes out within 1%, and the transition within 0.1 K. The density of states on the mesh for the Fermi surface is 12% above the converged one, so λ is probably about as much too high. The figure that is given for the states at the Fermi level is the converged one, and not the mesh's. These numbers are from the run at 11, 34 and 138 Å. At q = (0, 0, 0.5) and q = (0.5, 0, 0.5) in the reciprocal axes of the cell that is given, where a distortion would double the primitive cell, the phonons are merely interpolated, so an instability there could be missed.", "The Fermi level lies on a narrow peak, where the density of states is 36% above its mean over about 0.2 eV either way. The smeared phonons don't feel that peak, and scattering would wash it out, so λ may be too high. Spin fluctuations are left out, and if they are strong here they would lower the transition, or remove it. Spin–orbit coupling is left out, which may matter with Ir."], "on_the_method": {"known_error": "In our tests on 39 superconductors it gave 0.3 to 5.5 times the measured transition temperature, and typically 1.3 times, on 20 its λ was typically 1.5 times the value inferred from experiment, and a few metals that hardly superconduct, or don't, got transitions of up to 12 K. Those runs had passed the checks that this one failed."}}, "run_times": {"this_property": ["r²SCAN single point, 2 runs (9 atoms): 15 s (54 k-points) and 30 s (637 k-points) on 4 vCPUs (Intel Xeon).", "r²SCAN relaxation, 2 runs (9 atoms): 11 s (250 k-points, 5 steps) and 33 s (637 k-points, 6 steps) on 16 vCPUs (Intel Xeon).", "r²SCAN DFPT electron–phonon coupling with its ground state, Boltzmann resistivity and Eliashberg equations, 2 runs (9 atoms, 324 k-points, 12-point q-mesh): 14 min (6,144-point fine k- and q-mesh) and 20 min (20,736-point fine k- and q-mesh) on 60 vCPUs (Intel Xeon).", "Together these used 34 vCPU-hours."]}}